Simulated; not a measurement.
{"formula": "Ba8Ru3N8", "space_group": "C2/m", "property": "magnetic ground state among collinear orders", "method": {"name": "r²SCAN", "program": "dft", "known_error": "On metals with no moment on V to Ni or in an f shell in our tests, it told rightly whether a magnet has a net moment or is an antiferromagnet in 4 of 7, gave moments to 7 of 18 that have no magnetic order, and made weak magnets' moments several times too large. Its competing phases and elements may have used any of our builds. Put on one zero, their energies agreed within 0.13 meV per atom in nine of ten, but about one magnetic run in fifty ended in another state."}, "notes": ["The moments are spins alone, and a site's is that within a sphere whose radius is about 0.4 of its atom's shortest bond.", "A label such as Ru2 counts that element's sites, in the structure's order.", "r²SCAN can give a metal moments that are too large, or that the real one lacks, and can choose the wrong order."], "caution": "Some of these results are doubtful; see the notes after them.", "values": {"magnetic_order": "antiferromagnetic", "kind_of_order_is_decided_in_this_method": true, "net_moment_μB_per_formula_unit": 0.0, "site_moments_μB": {"Ru2": [0.55, -0.55], "N2": [0.16, -0.16], "N3": [0.16, -0.16], "N4": [0.13, -0.13]}, "list_of_orders": [{"order": "the ground state's order (spins opposed in half of the Ru2–Ru2 pairs at 5.46 Å, half at 5.49 Å and none at 7.20 Å)", "energy_meV_per_magnetic_atom": -31}, {"order": "spins opposed in half of the Ru2–Ru2 pairs at 5.46 Å, half at 5.49 Å and all at 7.20 Å", "energy_meV_per_magnetic_atom": -22}, {"order": "parallel spins", "energy_meV_per_magnetic_atom": 0}, {"order": "spins opposed in none of the Ru2–Ru2 pairs at 5.46 Å, all at 5.49 Å and none at 7.20 Å", "energy_meV_per_magnetic_atom": 2.5}, {"order": "spins opposed in all of the Ru2–Ru2 pairs at 5.46 Å, all at 5.49 Å and none at 7.20 Å", "energy_meV_per_magnetic_atom": 3.3}]}, "structure": {"cell": {"a": 20, "b": 5.669, "c": 7.953, "beta": 106.33}, "sites": [["Ba", "4i", 0.1026, 0, 0.4521], ["Ba", "4i", 0.1672, 0, 0.9644], ["Ba", "4i", 0.299, 0, 0.7021], ["Ba", "4i", 0.4746, 0, 0.2356], ["Ru", "2a", 0, 0, 0], ["Ru", "4i", 0.3147, 0, 0.2978], ["N", "4i", 0.0227, 0, 0.7953], ["N", "4i", 0.2273, 0, 0.3338], ["N", "4i", 0.3233, 0, 0.0744], ["N", "4i", 0.3961, 0, 0.4861]], "relaxed_in": "r²SCAN", "starting_structure": "a calculated one from the Alexandria database"}, "ground_state": {"method": "r²SCAN", "program": "dft", "energy_above_hull_meV_per_atom": 30}, "notes_on_the_results": {"notes": ["By their coarse meshes of k-points, the list's energies can be several meV off.", "Spins are opposed in half of the Ru2–Ru2 pairs at 5.46 Å and in half at 5.50 Å. The spins form (110) layers 2.0 to 3.4 Å apart, two up and two down.", "This is the lowest state found from 11 collinear starts. The list's distances and energies, per magnetic atom, are from rougher runs with fewer k-points, on the structure relaxed from parallel spins. With the two compared states relaxed and with the full k-points, this state lies 34 meV per magnetic atom below parallel spins. The list leaves out further states, from +3.5 up. The atoms that count as magnetic here are 2/3 of the Ru.", "The ground state leaves out spin–orbit coupling, which is strong on Ru, and can change or remove the moments, and with them the order and any gap."]}}